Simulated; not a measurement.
{"formula": "Cs2VAs2", "space_group": "Ibam", "property": "magnetic ground state among collinear orders", "method": {"name": "r²SCAN+rVV10", "program": "dft", "known_error": "On insulators without a U in our tests, it told rightly whether a magnet has a net moment or is an antiferromagnet in 124 of 135, missed measured ordered moments by 0.4 μB on average, and gave an order to 9 of 22 that really have none. Its competing phases and elements may have used any of our builds. Put on one zero, their energies agreed within 0.13 meV per atom in nine of ten, but about one magnetic run in fifty ended in another state."}, "notes": ["The moments are spins alone, and a site's is that within a sphere whose radius is about 0.4 of its atom's shortest bond."], "caution": "Some of these results are doubtful; see the notes after them.", "values": {"magnetic_order": "antiferromagnetic", "kind_of_order_is_decided_in_this_method": false, "net_moment_μB_per_formula_unit": 0.0, "site_moments_μB": {"V": [1.33, -1.33], "As": [0.14, -0.14]}, "list_of_orders": [{"order": "the ground state's order (spins opposed in none of the V–V pairs at 3.16 Å, all at 7.74 Å and half at 8.18 Å)", "energy_meV_per_magnetic_atom": -0.8}, {"order": "spins opposed in none of the V–V pairs at 3.16 Å, none at 7.74 Å and all at 8.18 Å", "energy_meV_per_magnetic_atom": -0.7}, {"order": "parallel spins", "energy_meV_per_magnetic_atom": 0}, {"order": "spins opposed in half of the V–V pairs at 3.16 Å, all at 7.74 Å and half at 8.18 Å (0.9 μB on V)", "energy_meV_per_magnetic_atom": 256}]}, "structure": {"cell": {"a": 7.743, "b": 14.404, "c": 6.321}, "sites": [["Cs", "8j", 0.1505, 0.3455, 0], ["V", "4a", 0, 0, 0.25], ["As", "8j", 0.1668, 0.0899, 0]], "relaxed_in": "r²SCAN+rVV10", "starting_structure": "a calculated one from the Open Quantum Materials Database"}, "ground_state": {"method": "r²SCAN+rVV10", "program": "dft", "energy_above_hull_meV_per_atom": 0}, "notes_on_the_results": {"notes": ["By their coarse meshes of k-points, the list's energies can be several meV off.", "The magnetic order is undecided, since the lowest states are too close to rank with confidence. One of them has a net moment of 1.0 μB per formula unit, and the values are for another. Spins are parallel out to 6.32 Å, and opposed in all of the V–V pairs at 7.74 Å and in half at 8.18 Å. The spins form alternating (110) layers, 6.8 Å apart.", "This is the lowest state found from nine collinear starts. The list's distances and energies, per V, are from rougher runs with fewer k-points, on the structure relaxed from parallel spins. With the full k-points, and relaxed only where that promised a gain, this state lies 0.8 meV per V below parallel spins. Relaxing this order promised next to no gain, so its structure is the one to which the parallel start relaxed. The list leaves out further states, from +256 up.", "Calculated moments can open a gap as narrow as this crystal's in one that is really a metal, as r²SCAN's do in TaSe₂, though a real gap may also be wider."]}}